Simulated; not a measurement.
{"series": "A free film of a compound in the phase monoclinic (P2₁/c) with (-111) faces, 6 layers of cations thick, at its crystal's own lattice, bare, doped with 1 × (2 Gd for the host's cation and 1 O vacancy) in the cell", "what_changes": "the compound", "about": "These values are gathered from the members' own records, and the series may have further members that aren't given here. A pair of members is compared in the methods that have both. The methods disagree on it if two put it in opposite orders, each by more than any stated margin, and it's otherwise too close to tell if one is within that margin. Signs are counted likewise. A percentage is null where the mean size is within the margin. Agreement between methods doesn't show that they're right.", "quantities": [{"quantity": "the segregation energy from the middle to the top layer, in eV for each atom of the first-named dopant", "methods_and_checks": ["Single points, in VASP unless another code is named, on r²SCAN+rVV10 structures that the learned potential PET-MAD searched, at 0 K with static nuclei. One-shot HSE06 is HSE06's energy and levels on r²SCAN+rVV10's orbitals, without self-consistency. Each member is in the lowest form that was found to keep its phase and its dopants' depth, and their sites in those needn't be alike. r²SCAN+rVV10's segregation energies, against 4 estimated from annealed surfaces (Y in ZrO2 and Al2O3, Ca in MgO and Mg in Al2O3): 143% off on average (our mark is 50%), and 3 are too large in size; 4 of 4 have the right sign. This missed our marks. Their trends across dopants, and the solution energies, are unchecked. A search with twice the effort, from another seed, found a lower form, by over 0.05 eV a cell, in 3 of 35 of the dopants' depths that keep their phase. The largest gain was 1.05 eV a cell, or 70% of their mean solution energy."], "members": [{"member": "HfO2", "note": "Its record lists doubts. With the dopants in the second layer, the O vacancy has ended at or partly at the top face, so the values there include its own segregation.", "r²SCAN+rVV10": -1.284, "r²SCAN": -1.256, "PBEsol": -1.181, "LDA": -1.215, "one-shot HSE06": -1.22}, {"member": "ZrO2", "note": "Its record lists doubts. With the dopants in the second layer, the O vacancy has ended at or partly at the top face, so the values there include its own segregation.", "r²SCAN+rVV10": -1.038, "r²SCAN": -1.028, "PBEsol": -0.992, "LDA": -1.023, "one-shot HSE06": -1.045}, {"member": "Hf0.5Zr0.5O2", "note": "Its record lists doubts. With the dopants in the second layer, the O vacancy has ended at or partly at the top face, so the values there include its own segregation.", "r²SCAN+rVV10": -1.16, "r²SCAN": -1.136, "PBEsol": -1.078, "LDA": -1.11, "one-shot HSE06": -1.122}], "agreement": {"margin": 0.03, "all methods": {"on_each_member's_sign": {"agree": 3, "disagree": 0}, "on_each_pair's_order": {"agree": 3, "disagree": 0}}, "r²SCAN against r²SCAN+rVV10": {"on_each_member's_sign": {"agree": 3, "disagree": 0}, "on_each_pair's_order": {"agree": 3, "disagree": 0}, "mean_difference": 0.0207, "mean_absolute_difference_as_percent_of_the_mean_size": 1.8, "mean_absolute_difference_in_changes_between_members_as_percent_of_their_mean_size": 7.3}, "PBEsol against r²SCAN+rVV10": {"on_each_member's_sign": {"agree": 3, "disagree": 0}, "on_each_pair's_order": {"agree": 3, "disagree": 0}, "mean_difference": 0.077, "mean_absolute_difference_as_percent_of_the_mean_size": 6.6, "mean_absolute_difference_in_changes_between_members_as_percent_of_their_mean_size": 23.2}, "LDA against r²SCAN+rVV10": {"on_each_member's_sign": {"agree": 3, "disagree": 0}, "on_each_pair's_order": {"agree": 3, "disagree": 0}, "mean_difference": 0.0447, "mean_absolute_difference_as_percent_of_the_mean_size": 3.8, "mean_absolute_difference_in_changes_between_members_as_percent_of_their_mean_size": 22.0}, "one-shot HSE06 against r²SCAN+rVV10": {"on_each_member's_sign": {"agree": 3, "disagree": 0}, "on_each_pair's_order": {"agree": 3, "disagree": 0}, "mean_difference": 0.0317, "mean_absolute_difference_as_percent_of_the_mean_size": 3.1, "mean_absolute_difference_in_changes_between_members_as_percent_of_their_mean_size": 28.9}}}, {"quantity": "the segregation energy from the middle to the second layer, in eV for each atom of the first-named dopant", "methods_and_checks": ["Single points, in VASP unless another code is named, on r²SCAN+rVV10 structures that the learned potential PET-MAD searched, at 0 K with static nuclei. One-shot HSE06 is HSE06's energy and levels on r²SCAN+rVV10's orbitals, without self-consistency. Each member is in the lowest form that was found to keep its phase and its dopants' depth, and their sites in those needn't be alike. r²SCAN+rVV10's segregation energies, against 4 estimated from annealed surfaces (Y in ZrO2 and Al2O3, Ca in MgO and Mg in Al2O3): 143% off on average (our mark is 50%), and 3 are too large in size; 4 of 4 have the right sign. This missed our marks. Their trends across dopants, and the solution energies, are unchecked. A search with twice the effort, from another seed, found a lower form, by over 0.05 eV a cell, in 3 of 35 of the dopants' depths that keep their phase. The largest gain was 1.05 eV a cell, or 70% of their mean solution energy."], "members": [{"member": "HfO2", "note": "Its record lists doubts. With the dopants in the second layer, the O vacancy has ended at or partly at the top face, so the values there include its own segregation.", "r²SCAN+rVV10": -0.534, "r²SCAN": -0.485, "PBEsol": -0.49, "LDA": -0.59, "one-shot HSE06": -0.479}, {"member": "ZrO2", "note": "Its record lists doubts. With the dopants in the second layer, the O vacancy has ended at or partly at the top face, so the values there include its own segregation.", "r²SCAN+rVV10": -0.545, "r²SCAN": -0.502, "PBEsol": -0.518, "LDA": -0.619, "one-shot HSE06": -0.512}, {"member": "Hf0.5Zr0.5O2", "note": "Its record lists doubts. With the dopants in the second layer, the O vacancy has ended at or partly at the top face, so the values there include its own segregation.", "r²SCAN+rVV10": -0.548, "r²SCAN": -0.499, "PBEsol": -0.508, "LDA": -0.615, "one-shot HSE06": -0.5}], "agreement": {"margin": 0.03, "all methods": {"on_each_member's_sign": {"agree": 3, "disagree": 0}, "on_each_pair's_order": {"agree": 0, "disagree": 0, "too_close_to_tell": 3}}, "r²SCAN against r²SCAN+rVV10": {"on_each_member's_sign": {"agree": 3, "disagree": 0}, "on_each_pair's_order": {"agree": 0, "disagree": 0, "too_close_to_tell": 3}, "mean_difference": 0.047, "mean_absolute_difference_as_percent_of_the_mean_size": 8.7, "mean_absolute_difference_in_changes_between_members_as_percent_of_their_mean_size": null}, "PBEsol against r²SCAN+rVV10": {"on_each_member's_sign": {"agree": 3, "disagree": 0}, "on_each_pair's_order": {"agree": 0, "disagree": 0, "too_close_to_tell": 3}, "mean_difference": 0.037, "mean_absolute_difference_as_percent_of_the_mean_size": 6.8, "mean_absolute_difference_in_changes_between_members_as_percent_of_their_mean_size": null}, "LDA against r²SCAN+rVV10": {"on_each_member's_sign": {"agree": 3, "disagree": 0}, "on_each_pair's_order": {"agree": 0, "disagree": 0, "too_close_to_tell": 3}, "mean_difference": -0.0657, "mean_absolute_difference_as_percent_of_the_mean_size": 12.1, "mean_absolute_difference_in_changes_between_members_as_percent_of_their_mean_size": null}, "one-shot HSE06 against r²SCAN+rVV10": {"on_each_member's_sign": {"agree": 3, "disagree": 0}, "on_each_pair's_order": {"agree": 0, "disagree": 0, "too_close_to_tell": 3}, "mean_difference": 0.0453, "mean_absolute_difference_as_percent_of_the_mean_size": 8.4, "mean_absolute_difference_in_changes_between_members_as_percent_of_their_mean_size": null}}}, {"quantity": "the segregation energy from the second to the top layer, in eV for each atom of the first-named dopant", "methods_and_checks": ["Single points, in VASP unless another code is named, on r²SCAN+rVV10 structures that the learned potential PET-MAD searched, at 0 K with static nuclei. One-shot HSE06 is HSE06's energy and levels on r²SCAN+rVV10's orbitals, without self-consistency. Each member is in the lowest form that was found to keep its phase and its dopants' depth, and their sites in those needn't be alike. r²SCAN+rVV10's segregation energies, against 4 estimated from annealed surfaces (Y in ZrO2 and Al2O3, Ca in MgO and Mg in Al2O3): 143% off on average (our mark is 50%), and 3 are too large in size; 4 of 4 have the right sign. This missed our marks. Their trends across dopants, and the solution energies, are unchecked. A search with twice the effort, from another seed, found a lower form, by over 0.05 eV a cell, in 3 of 35 of the dopants' depths that keep their phase. The largest gain was 1.05 eV a cell, or 70% of their mean solution energy."], "members": [{"member": "HfO2", "note": "Its record lists doubts. With the dopants in the second layer, the O vacancy has ended at or partly at the top face, so the values there include its own segregation.", "r²SCAN+rVV10": -0.75, "r²SCAN": -0.771, "PBEsol": -0.691, "LDA": -0.625, "one-shot HSE06": -0.742}, {"member": "ZrO2", "note": "Its record lists doubts. With the dopants in the second layer, the O vacancy has ended at or partly at the top face, so the values there include its own segregation.", "r²SCAN+rVV10": -0.493, "r²SCAN": -0.526, "PBEsol": -0.475, "LDA": -0.405, "one-shot HSE06": -0.533}, {"member": "Hf0.5Zr0.5O2", "note": "Its record lists doubts. With the dopants in the second layer, the O vacancy has ended at or partly at the top face, so the values there include its own segregation.", "r²SCAN+rVV10": -0.613, "r²SCAN": -0.637, "PBEsol": -0.57, "LDA": -0.495, "one-shot HSE06": -0.622}], "agreement": {"margin": 0.03, "all methods": {"on_each_member's_sign": {"agree": 3, "disagree": 0}, "on_each_pair's_order": {"agree": 3, "disagree": 0}}, "r²SCAN against r²SCAN+rVV10": {"on_each_member's_sign": {"agree": 3, "disagree": 0}, "on_each_pair's_order": {"agree": 3, "disagree": 0}, "mean_difference": -0.026, "mean_absolute_difference_as_percent_of_the_mean_size": 4.2, "mean_absolute_difference_in_changes_between_members_as_percent_of_their_mean_size": 4.7}, "PBEsol against r²SCAN+rVV10": {"on_each_member's_sign": {"agree": 3, "disagree": 0}, "on_each_pair's_order": {"agree": 3, "disagree": 0}, "mean_difference": 0.04, "mean_absolute_difference_as_percent_of_the_mean_size": 6.5, "mean_absolute_difference_in_changes_between_members_as_percent_of_their_mean_size": 16.0}, "LDA against r²SCAN+rVV10": {"on_each_member's_sign": {"agree": 3, "disagree": 0}, "on_each_pair's_order": {"agree": 3, "disagree": 0}, "mean_difference": 0.11, "mean_absolute_difference_as_percent_of_the_mean_size": 17.8, "mean_absolute_difference_in_changes_between_members_as_percent_of_their_mean_size": 14.4}, "one-shot HSE06 against r²SCAN+rVV10": {"on_each_member's_sign": {"agree": 3, "disagree": 0}, "on_each_pair's_order": {"agree": 3, "disagree": 0}, "mean_difference": -0.0137, "mean_absolute_difference_as_percent_of_the_mean_size": 3.1, "mean_absolute_difference_in_changes_between_members_as_percent_of_their_mean_size": 18.7}}}, {"quantity": "the solution energy in the middle, against the dopants' and the host's own compounds, in eV for each atom of the first-named dopant", "methods_and_checks": ["Single points, in VASP unless another code is named, on r²SCAN+rVV10 structures that the learned potential PET-MAD searched, at 0 K with static nuclei. One-shot HSE06 is HSE06's energy and levels on r²SCAN+rVV10's orbitals, without self-consistency. Each member is in the lowest form that was found to keep its phase and its dopants' depth, and their sites in those needn't be alike. r²SCAN+rVV10's segregation energies, against 4 estimated from annealed surfaces (Y in ZrO2 and Al2O3, Ca in MgO and Mg in Al2O3): 143% off on average (our mark is 50%), and 3 are too large in size; 4 of 4 have the right sign. This missed our marks. Their trends across dopants, and the solution energies, are unchecked. A search with twice the effort, from another seed, found a lower form, by over 0.05 eV a cell, in 3 of 35 of the dopants' depths that keep their phase. The largest gain was 1.05 eV a cell, or 70% of their mean solution energy."], "members": [{"member": "HfO2", "note": "Its record lists doubts. With the dopants in the second layer, the O vacancy has ended at or partly at the top face, so the values there include its own segregation.", "r²SCAN+rVV10": 0.816, "r²SCAN": 0.832, "PBEsol": 0.77, "LDA": 0.714, "one-shot HSE06": 0.796}, {"member": "ZrO2", "note": "Its record lists doubts. With the dopants in the second layer, the O vacancy has ended at or partly at the top face, so the values there include its own segregation.", "r²SCAN+rVV10": 0.673, "r²SCAN": 0.696, "PBEsol": 0.639, "LDA": 0.594, "one-shot HSE06": 0.678}, {"member": "Hf0.5Zr0.5O2", "note": "Its record lists doubts. With the dopants in the second layer, the O vacancy has ended at or partly at the top face, so the values there include its own segregation.", "r²SCAN+rVV10": 0.733, "r²SCAN": 0.753, "PBEsol": 0.687, "LDA": 0.639, "one-shot HSE06": 0.725}], "agreement": {"margin": 0.03, "all methods": {"on_each_member's_sign": {"agree": 3, "disagree": 0}, "on_each_pair's_order": {"agree": 3, "disagree": 0}}, "r²SCAN against r²SCAN+rVV10": {"on_each_member's_sign": {"agree": 3, "disagree": 0}, "on_each_pair's_order": {"agree": 3, "disagree": 0}, "mean_difference": 0.0197, "mean_absolute_difference_as_percent_of_the_mean_size": 2.7, "mean_absolute_difference_in_changes_between_members_as_percent_of_their_mean_size": 4.9}, "PBEsol against r²SCAN+rVV10": {"on_each_member's_sign": {"agree": 3, "disagree": 0}, "on_each_pair's_order": {"agree": 3, "disagree": 0}, "mean_difference": -0.042, "mean_absolute_difference_as_percent_of_the_mean_size": 5.7, "mean_absolute_difference_in_changes_between_members_as_percent_of_their_mean_size": 8.4}, "LDA against r²SCAN+rVV10": {"on_each_member's_sign": {"agree": 3, "disagree": 0}, "on_each_pair's_order": {"agree": 3, "disagree": 0}, "mean_difference": -0.0917, "mean_absolute_difference_as_percent_of_the_mean_size": 12.4, "mean_absolute_difference_in_changes_between_members_as_percent_of_their_mean_size": 16.1}, "one-shot HSE06 against r²SCAN+rVV10": {"on_each_member's_sign": {"agree": 3, "disagree": 0}, "on_each_pair's_order": {"agree": 3, "disagree": 0}, "mean_difference": -0.00767, "mean_absolute_difference_as_percent_of_the_mean_size": 1.5, "mean_absolute_difference_in_changes_between_members_as_percent_of_their_mean_size": 17.5}}}, {"quantity": "the solution energy in the top layer, against the dopants' and the host's own compounds, in eV for each atom of the first-named dopant", "methods_and_checks": ["Single points, in VASP unless another code is named, on r²SCAN+rVV10 structures that the learned potential PET-MAD searched, at 0 K with static nuclei. One-shot HSE06 is HSE06's energy and levels on r²SCAN+rVV10's orbitals, without self-consistency. Each member is in the lowest form that was found to keep its phase and its dopants' depth, and their sites in those needn't be alike. r²SCAN+rVV10's segregation energies, against 4 estimated from annealed surfaces (Y in ZrO2 and Al2O3, Ca in MgO and Mg in Al2O3): 143% off on average (our mark is 50%), and 3 are too large in size; 4 of 4 have the right sign. This missed our marks. Their trends across dopants, and the solution energies, are unchecked. A search with twice the effort, from another seed, found a lower form, by over 0.05 eV a cell, in 3 of 35 of the dopants' depths that keep their phase. The largest gain was 1.05 eV a cell, or 70% of their mean solution energy."], "members": [{"member": "HfO2", "note": "Its record lists doubts. With the dopants in the second layer, the O vacancy has ended at or partly at the top face, so the values there include its own segregation.", "r²SCAN+rVV10": -0.468, "r²SCAN": -0.424, "PBEsol": -0.411, "LDA": -0.5, "one-shot HSE06": -0.424}, {"member": "ZrO2", "note": "Its record lists doubts. With the dopants in the second layer, the O vacancy has ended at or partly at the top face, so the values there include its own segregation.", "r²SCAN+rVV10": -0.365, "r²SCAN": -0.333, "PBEsol": -0.353, "LDA": -0.43, "one-shot HSE06": -0.367}, {"member": "Hf0.5Zr0.5O2", "note": "Its record lists doubts. With the dopants in the second layer, the O vacancy has ended at or partly at the top face, so the values there include its own segregation.", "r²SCAN+rVV10": -0.427, "r²SCAN": -0.384, "PBEsol": -0.392, "LDA": -0.472, "one-shot HSE06": -0.397}], "agreement": {"margin": 0.03, "all methods": {"on_each_member's_sign": {"agree": 3, "disagree": 0}, "on_each_pair's_order": {"agree": 1, "disagree": 0, "too_close_to_tell": 2}}, "r²SCAN against r²SCAN+rVV10": {"on_each_member's_sign": {"agree": 3, "disagree": 0}, "on_each_pair's_order": {"agree": 3, "disagree": 0}, "mean_difference": 0.0397, "mean_absolute_difference_as_percent_of_the_mean_size": 9.4, "mean_absolute_difference_in_changes_between_members_as_percent_of_their_mean_size": 11.7}, "PBEsol against r²SCAN+rVV10": {"on_each_member's_sign": {"agree": 3, "disagree": 0}, "on_each_pair's_order": {"agree": 2, "disagree": 0, "too_close_to_tell": 1}, "mean_difference": 0.0347, "mean_absolute_difference_as_percent_of_the_mean_size": 8.3, "mean_absolute_difference_in_changes_between_members_as_percent_of_their_mean_size": 43.7}, "LDA against r²SCAN+rVV10": {"on_each_member's_sign": {"agree": 3, "disagree": 0}, "on_each_pair's_order": {"agree": 2, "disagree": 0, "too_close_to_tell": 1}, "mean_difference": -0.0473, "mean_absolute_difference_as_percent_of_the_mean_size": 11.3, "mean_absolute_difference_in_changes_between_members_as_percent_of_their_mean_size": 32.0}, "one-shot HSE06 against r²SCAN+rVV10": {"on_each_member's_sign": {"agree": 3, "disagree": 0}, "on_each_pair's_order": {"agree": 1, "disagree": 0, "too_close_to_tell": 2}, "mean_difference": 0.024, "mean_absolute_difference_as_percent_of_the_mean_size": 6.0, "mean_absolute_difference_in_changes_between_members_as_percent_of_their_mean_size": 44.7}}}, {"quantity": "the change in the top's vacuum level over the bottom's, with the dopants in the top layer, in eV", "methods_and_checks": ["Single points, in VASP unless another code is named, on r²SCAN+rVV10 structures that the learned potential PET-MAD searched, at 0 K with static nuclei. One-shot HSE06 is HSE06's energy and levels on r²SCAN+rVV10's orbitals, without self-consistency. Each member is in the lowest form that was found to keep its phase and its dopants' depth, and their sites in those needn't be alike. It hasn't been checked against measurements. A search with twice the effort, from another seed, found a lower form, by over 0.05 eV a cell, in 3 of 35 of the dopants' depths that keep their phase. The largest gain was 1.05 eV a cell, or 70% of their mean solution energy. A doped film often has several nearly tied forms, and which is lowest can change the vacuum's step by 1 eV, or as much as its whole size."], "members": [{"member": "HfO2", "note": "Its record lists doubts. With the dopants in the second layer, the O vacancy has ended at or partly at the top face, so the values there include its own segregation.", "r²SCAN+rVV10": -1.18, "r²SCAN": -1.18, "PBEsol": -1.14, "LDA": -1.14}, {"member": "ZrO2", "note": "Its record lists doubts. With the dopants in the second layer, the O vacancy has ended at or partly at the top face, so the values there include its own segregation.", "r²SCAN+rVV10": -1.08, "r²SCAN": -1.09, "PBEsol": -1.05, "LDA": -1.04}, {"member": "Hf0.5Zr0.5O2", "note": "Its record lists doubts. With the dopants in the second layer, the O vacancy has ended at or partly at the top face, so the values there include its own segregation.", "r²SCAN+rVV10": -1.16, "r²SCAN": -1.16, "PBEsol": -1.11, "LDA": -1.11}], "agreement": {"margin": 0.05, "all methods": {"on_each_member's_sign": {"agree": 3, "disagree": 0}, "on_each_pair's_order": {"agree": 2, "disagree": 0, "too_close_to_tell": 1}}, "r²SCAN against r²SCAN+rVV10": {"on_each_member's_sign": {"agree": 3, "disagree": 0}, "on_each_pair's_order": {"agree": 2, "disagree": 0, "too_close_to_tell": 1}, "mean_difference": -0.00333, "mean_absolute_difference_as_percent_of_the_mean_size": 0.3, "mean_absolute_difference_in_changes_between_members_as_percent_of_their_mean_size": 10.0}, "PBEsol against r²SCAN+rVV10": {"on_each_member's_sign": {"agree": 3, "disagree": 0}, "on_each_pair's_order": {"agree": 2, "disagree": 0, "too_close_to_tell": 1}, "mean_difference": 0.04, "mean_absolute_difference_as_percent_of_the_mean_size": 3.5, "mean_absolute_difference_in_changes_between_members_as_percent_of_their_mean_size": 20.0}, "LDA against r²SCAN+rVV10": {"on_each_member's_sign": {"agree": 3, "disagree": 0}, "on_each_pair's_order": {"agree": 2, "disagree": 0, "too_close_to_tell": 1}, "mean_difference": 0.0433, "mean_absolute_difference_as_percent_of_the_mean_size": 3.8, "mean_absolute_difference_in_changes_between_members_as_percent_of_their_mean_size": 10.0}}}]}